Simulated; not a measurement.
{"formula": "Ba4AgTi3O12", "space_group": "Im-3m", "property": "relaxed structure and formation energy", "method": {"name": "r²SCAN", "program": "dft", "known_error": "On oxides and halides in our tests, it missed measured formation enthalpies by 0.07 eV per atom and volumes by 1% on average. Its competing phases and elements may have used any of our builds. Put on one zero, their energies agreed within 0.13 meV per atom in nine of ten, but about one magnetic run in fifty ended in another state."}, "notes": ["A learned potential took the relaxation's first steps, and DFT finished it. No distortion of lower symmetry was looked for, except any that an order of spins or orbitals brings, so the crystal may be unstable against one.", "The hull is built from a list of measured and predicted phases of these elements, in the same method. Most of those were relaxed by a learned potential and then loosely by DFT, which in a few left the potential's cell as it was.", "In our tests the cohesive energies of 22 transition metals missed by 0.4 eV per atom on average, and a compound carries its elements' errors in proportion.", "The states at the Fermi level are averaged over about 0.1 eV.", "A label such as O1 counts that element's sites, in the structure's order.", "Our list of phases has no other structure of this formula, so none was compared."], "caution": "Some of these results are doubtful; see the notes after them.", "values": {"formation_energy_eV_per_atom": -2.834, "energy_above_hull_meV_per_atom": 66, "cohesive_energy_eV_per_atom": 5.79, "band_gap_eV": 0.0, "states_at_fermi_level_per_eV_per_atom": 0.17, "unenhanced_sommerfeld_coefficient_mJ_per_K2_per_mol_of_atoms": 0.39, "density_g_per_cm3": 6.31, "volume_Å3_per_atom": 13.07, "magnetic_order": "none", "list_of_orders": [{"order": "spins opposed in all of the Ag–Ag pairs at 6.98 Å (0.3 μB on Ag)", "energy_meV_per_magnetic_atom": -31}, {"order": "no moments", "energy_meV_per_magnetic_atom": 0}], "dimensions_of_bonding": 3, "is_polar": false, "nearest_neighbours_Å": {"Ti–O": 1.93, "Ag–O": 2.1, "Ba–O": 2.85}, "neighbours": {"Ag": "6 O at 2.10 Å [AgO₆ octahedron]", "Ba": "12 O at 2.85 Å [BaO₁₂ cuboctahedron]", "Ti": "6 O (2 at 1.93 and 4 at 2.01 Å) [TiO₆ octahedron]", "O1": "2 Ti at 2.01 Å (180° apart) and 4 Ba at 2.85 Å", "O2": "1 Ti at 1.93 Å, 1 Ag at 2.10 Å (Ti–O–Ag 180°) and 4 Ba at 2.85 Å"}, "shortest_distances_of_other_pairs_Å": {"Ag–Ba": 3.49, "Ba–Ti": 3.49}, "lowest_mixture_of_other_formulas": [{"formula": "BaTiO3", "space_group": "R3m", "share_of_atoms": 0.75, "formation_energy_eV_per_atom": -3.408, "structure_is_from": "the Materials Project"}, {"formula": "BaAg2O4", "space_group": "I4_1/a", "share_of_atoms": 0.175, "formation_energy_eV_per_atom": -1.074, "structure_is_by_analogy": true}, {"formula": "BaO2", "space_group": "I4/mmm", "share_of_atoms": 0.075, "formation_energy_eV_per_atom": -2.087, "structure_is_from": "the Materials Project"}], "energy_above_that_mixture_meV_per_atom": 66}, "structure": {"cell": {"a": 8.056}, "sites": [["Ag", "2a", 0, 0, 0], ["Ba", "8c", 0.25, 0.25, 0.25], ["Ti", "6b", 0, 0.5, 0.5], ["O", "12d", 0.25, 0, 0.5], ["O", "12e", 0.2607, 0, 0]], "relaxed_in": "r²SCAN", "before_relaxation": {"source": "a calculated one from the Alexandria database", "space_group": "Im-3m", "cell": {"a": 8.167}, "sites": [["Ag", "2a", 0, 0, 0], ["Ba", "8c", 0.25, 0.25, 0.25], ["Ti", "6b", 0, 0.5, 0.5], ["O", "12d", 0.25, 0, 0.5], ["O", "12e", 0.2639, 0, 0]]}}, "notes_on_the_results": {"notes": ["Through its 6 O, Ag shares faces with 8 Ba, and corners with 6 Ti. Through its 12 O, Ba shares faces with 2 Ag, 6 Ba and 6 Ti, and corners with 12 Ba. Through its 6 O, Ti shares faces with 8 Ba, and corners with 2 Ag and 4 Ti (Ti–O–Ti 180°).", "The formation energy is relative to fcc Ag, bcc Ba, ω-Ti (lower in r²SCAN than its usual form) and O₂ molecules.", "This is the lowest state found from nine collinear starts. The list's distances and energies, per Ag, are from rougher runs with fewer k-points, on the structure relaxed from parallel spins. The lowest of them had no final run.", "Its Fermi level lies about 1.0 eV below a gap of about 1.9 eV, with 3 holes between them for every 20 atoms.", "By the formula's charges, there are holes on its Ag or its anions, which r²SCAN may spread too far. So the real crystal may have moments or a gap, as most other salts with such holes do in our calculations."]}, "run_times": {"relaxation_and_ground_state": ["The learned potential PET-MAD, first guess at the structure, which DFT may not use (20 atoms): 13 s on 4 vCPUs (AMD EPYC).", "r²SCAN single point, 12 runs (20 atoms): from 7 s (5×5×5 k-mesh, light settings) to 15 s (5×5×5 k-mesh, spin-polarised, light settings) on 4 vCPUs (AMD EPYC), summing to 2.2 min.", "r²SCAN single point, 8 runs (40 atoms, spin-polarised): from 8 s (54 k-points, light settings) to 50 s (64 k-points, light settings) on 16 vCPUs, summing to 2.9 min.", "r²SCAN relaxation, 3 runs: from 10 s (20 atoms, 6×6×6 k-mesh, 4 steps) to 16 s (40 atoms, 5×5×5 k-mesh, spin-polarised, 2 steps) on 16 vCPUs (AMD EPYC), summing to 36 s.", "r²SCAN relaxation, 2 runs (40 atoms, 5×5×5 k-mesh, spin-polarised, 2 steps): 2.5 min each on 16 vCPUs (AMD EPYC).", "r²SCAN single point, 3 runs: from 24 s (20 atoms, 7×7×7 k-mesh) to 3.5 min (40 atoms, 256 k-points, spin-polarised) on 16 vCPUs, summing to 6.6 min.", "r²SCAN single point with band energies (20 atoms, 6×6×6 k-mesh, bands at 50 k-points): 9 s on 16 vCPUs (AMD EPYC).", "Together these used 4.2 vCPU-hours."]}}